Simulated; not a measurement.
{"formula": "YPt2Al3", "space_group": "P6/mmm", "property": "electric field gradients and quadrupole couplings", "method": {"name": "r²SCAN", "program": "dft", "known_error": "These runs use's own PAW data, which differ from the ground state's."}, "notes": ["The gradients are for atoms at rest. Vzz is the tensor's principal value of largest size. A coupling is the size of eQVzz/h, for the isotope's tabulated quadrupole moment Q (Stone, IAEA, INDC(NDS)-0833, 2021). A site's number counts its element's sites in the structure's order.", "Spin–orbit coupling is left out, which can move the gradients at and beside Pt. In our tests it moved some heavy elements' by next to nothing, and Bi's in Bi₂Se₃ by over half.", "We haven't compared a gradient at Pt with measurement, so the known error doesn't cover it."], "caution": "Some of these results are doubtful; see the notes after them.", "values": {"sites": {"Y1": {"Vzz_1e21_V_per_m2": 14.8, "asymmetry": 0.0}, "Y2": {"Vzz_1e21_V_per_m2": -0.87, "asymmetry": 0.0}, "Pt": {"Vzz_1e21_V_per_m2": -12.7, "asymmetry": 0.4, "Vzz_axis": "along c"}, "Al1": {"Vzz_1e21_V_per_m2": 2.79, "asymmetry": 0.09, "isotope": "27Al", "quadrupole_coupling_size_MHz": 9.88, "highest_NQR_line_MHz": 2.96}, "Al2": {"Vzz_1e21_V_per_m2": 2.94, "asymmetry": 0.68, "isotope": "27Al", "quadrupole_coupling_size_MHz": 10.4, "highest_NQR_line_MHz": 2.91}}}, "structure": {"cell": {"a": 9.329, "c": 4.201}, "sites": [["Y", "1a", 0, 0, 0], ["Y", "2d", "1/3", "2/3", 0.5], ["Pt", "6l", 0.1853, 0.3706, 0], ["Al", "3f", 0.5, 0, 0], ["Al", "6k", 0.3016, 0, 0.5]], "relaxed_in": "r²SCAN", "starting_structure": "a guess, made by putting other elements into another crystal's structure, and relaxing or resizing it with learned potentials"}, "ground_state": {"method": "r²SCAN", "program": "dft", "energy_above_hull_meV_per_atom": 22, "magnetic_order": "none"}, "notes_on_the_results": {"notes": ["At Pt, a coarser mesh of k-points changes the gradient by 8%.", "By Löwdin's projections in the DFT code, Pt's d orbitals hold 9.05 electrons, and dxy + dx²−y² − (dxz + dyz)/2 − dz² is +0.02, with z along the axis of Vzz. These counts move charge from anions to cations, so they compare only between sites with like neighbours, and to about 0.03 electron. A positive imbalance makes Vzz more positive, but uneven p orbitals, which aren't counted, often outweigh it.", "The gradient at Pt is what is left of large parts that cancel.", "At Y1, Y2, Al1 and Al2, a coarser mesh of k-points may change the gradient by up to a quarter, or by 0.04 × 10²¹ V/m² where it is small."]}, "run_times": {"this_property": ["r²SCAN single point with electric field gradients (18 atoms, 735 k-points): 69 s on 4 vCPUs (Intel Xeon).", "r²SCAN single point with electric field gradients on a coarser k-mesh as a check (18 atoms, 324 k-points): 45 s on 4 vCPUs (Intel Xeon).", "r²SCAN single point (18 atoms, 324 k-points): 60 s on 4 vCPUs (Intel Xeon).", "Together these used 12 vCPU-minutes."]}}